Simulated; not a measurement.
{"property": "migration barrier of a dopant or an impurity", "host": "Mo", "host_structure": "bcc", "guest": "Ga", "defect": "Ga on a site of Mo, paired with a vacancy of Mo", "definition": "The highest point of the lowest path that was found on which the guest can travel without end in at least one direction, counted from the defect's lowest form (a form is a relaxed local minimum). As for diffusion in equilibrium, the path needn't pass through that form, though a guest that starts there has to get out of it first. Only paths on which the vacancy stays within 4.5 Å of the guest's site count, so the path has any way that the vacancy needs round the guest as well as their exchange. It leaves out the energy to form the vacancy.", "method": "Plane-wave PAW DFT in our DFT code, on the host's r²SCAN lattice, with the supercell fixed and all atoms free. Forms were relaxed from many starts and joined by climbing-image elastic bands, in r²SCAN at 420 eV, in 128 sites with 2×2×2 k-points. In all it took 11 relaxations and 12 bands in r²SCAN. r²SCAN's barrier is from single points on the deciding structures, at 520 eV with 4×4×4 k-points. It has no spin polarisation. There is no zero-point, thermal, spin–orbit or added dispersion term.", "known_errors": "r²SCAN missed 10 measured activation energies of solutes in Cu and Al by 0.23 eV on average (at worst 0.56 too low). No other host was checked. The search can miss a lower form or path. A second one, with other random starts and twice the effort, moved 3 of 97 barriers by over 0.1 eV. VASP, on the same structures, came within 0.02 eV of 18 r²SCAN barriers of closed-shell defects in hosts with a gap, on average, and 0.11 at worst.", "migration_barrier_eV": {"r2SCAN": 1.61}, "r2SCAN_barrier_is_for_travel": "in all three dimensions", "highest_hop_in_which_the_guest_moves": {"top_over_the_lowest_form_eV": {"r2SCAN": 0.45}, "top_over_its_own_lower_end_in_r2SCAN_as_relaxed_eV": 0.44}, "diffusion_by_thermal_vacancies": {"about": "The activation energy is the formation energy, less the binding (positive if they attract), plus the migration barrier, all in r²SCAN.", "r2SCAN_vacancy_formation_eV": 3.07, "r2SCAN_binding_of_the_lowest_pair_eV": 0.3, "r2SCAN_activation_energy_eV": 4.38}, "directions": {"about": "These are r²SCAN's as relaxed, and those by extent count from form A. Directions and planes are in the conventional cell, and stand for their equivalents, which together may span more dimensions than one path does. All but the lowest had a lighter search, and so are upper bounds.", "r2SCAN_barriers_by_extent_of_travel_eV": {"in all three dimensions": 1.55}}, "path": {"about": "Structures and energies here are r²SCAN's as relaxed, before the final single points, and energies count from form A. A letter stands for all of a form's copies by symmetry, and a hop may be taken either way. Up to five of the lowest forms are listed, with those on the path. Other atoms than those named may lie well off their sites.", "forms": {"A": {"r2SCAN_energy_eV": 0.0, "is": "Ga on a site of Mo, with a site of Mo empty 2.7 Å from its own. Nearest to the guest are 10 Mo at 2.71 to 2.99 Å and 3 Mo at 3.23 Å."}, "B": {"r2SCAN_energy_eV": 0.22, "is": "Ga on a site of Mo, with a site of Mo empty 4.5 Å from its own. Nearest to the guest are 8 Mo at 2.76 to 2.77 Å and 6 Mo at 3.10 to 3.12 Å."}, "C": {"r2SCAN_energy_eV": 0.29, "is": "Ga on a site of Mo, with a site of Mo empty 3.1 Å from its own. Nearest to the guest are 8 Mo at 2.75 to 2.77 Å and 5 Mo at 3.10 to 3.14 Å."}}, "hops": [{"hop": 1, "between": ["A", "C"], "largest_moves": "Mo by 2.7 Å", "r2SCAN_energies_along_it_eV": [0.0, 0.4, 1.26, 1.55, 1.49, 1.25, 0.59, 0.29], "is_the_highest": true}, {"hop": 2, "between": ["A", "A"], "largest_moves": "Ga by 2.3 Å", "r2SCAN_energies_along_it_eV": [0.0, 0.13, 0.35, 0.44, 0.35, 0.14, 0.0]}], "a_sequence_of_hops_that_repeats": [1, 1, 2], "at_the_highest_saddle": "Nearest to the guest are 8 Mo at 2.69 to 2.79 Å and 5 Mo at 3.06 to 3.13 Å."}, "r2SCAN_as_relaxed_by_sites_in_the_supercell_eV": {"128": 1.55}, "structures": {"about": "The cells are the host's r²SCAN ones. The atoms are those within 4.5 Å of the guest, in Å from it, as r²SCAN relaxed them. The saddle needn't lie beside the lowest form.", "space_group": "Im-3m (229)", "conventional_cell_ang": [[3.151, 0.0, 0.0], [0.0, 3.151, 0.0], [0.0, 0.0, 3.151]], "supercell_ang": [[0.0, 12.605, 0.0], [12.605, 0.0, 0.0], [0.0, 0.0, -12.605]], "lowest_form": ["Ga 0.00 0.00 0.00", "Mo 1.49 1.49 1.70", "Mo 1.49 -1.70 -1.49", "Mo -1.71 1.49 -1.49", "Mo 1.46 -1.69 1.69", "Mo -1.69 1.46 1.69", "Mo -1.69 -1.69 -1.46", "Mo -1.69 -1.69 1.69", "Mo 2.99 -0.10 0.10", "Mo -0.10 2.99 0.10", "Mo -0.10 -0.10 -2.99", "Mo -0.11 -3.23 0.11", "Mo -0.11 -0.11 3.23", "Mo -3.23 -0.11 0.11", "Mo 3.03 -0.10 -3.03", "Mo 3.03 3.03 0.10", "Mo -0.11 3.03 -3.03", "Mo 3.04 -3.27 0.11", "Mo 3.04 -0.11 3.27", "Mo -0.11 -3.27 -3.04", "Mo -0.11 3.04 3.27", "Mo -3.28 -0.11 -3.04", "Mo -3.28 3.04 0.11"], "highest_saddle": ["Ga 0.00 0.00 0.00", "Mo 2.51 0.67 -0.67", "Mo -1.54 1.59 -1.59", "Mo -1.55 -1.60 -1.57", "Mo -1.55 1.58 1.60", "Mo -1.56 -1.61 1.61", "Mo 1.64 -1.57 1.57", "Mo 1.60 -1.64 -1.59", "Mo 1.60 1.59 1.64", "Mo 0.08 0.02 -3.06", "Mo 0.08 3.06 -0.02", "Mo -3.08 -0.01 0.01", "Mo 0.03 -3.13 0.01", "Mo 0.03 -0.01 3.13", "Mo -3.10 -0.01 -3.15", "Mo -3.10 3.15 0.01", "Mo -3.12 -3.16 0.01", "Mo -3.12 -0.01 3.16", "Mo 0.05 3.14 -3.14", "Mo 0.05 -3.16 3.16", "Mo 3.19 -3.12 0.01", "Mo 3.19 -0.01 3.12", "Mo 0.04 -3.17 -3.15", "Mo 0.04 3.15 3.17"]}, "warnings_in_any_run_including_those_set_aside": {"cutoff_below_recommended": "The cutoff of 420 eV is below the recommended 500 eV."}, "run_times": ["a stretch of the search, which is many r²SCAN relaxations and elastic bands, in our DFT code, 2 runs (127 atoms): 3,316 to 6,512 s each on 32 vCPUs (AMD EPYC).", "r²SCAN single point, at the higher cutoff and on the finer mesh, in our DFT code, 6 runs (127 atoms): 314 to 380 s each on 16 vCPUs (AMD EPYC).", "r²SCAN single point, at the higher cutoff and on the finer mesh, in our DFT code, 6 runs (127 atoms): 391 to 559 s each on 32 vCPUs (AMD EPYC).", "r²SCAN relaxation and single point of a cell without the pair, in our DFT code, 3 runs (127 to 128 atoms): 394 to 506 s each on 16 vCPUs (AMD EPYC).", "r²SCAN relaxation and single point of a cell without the pair, in our DFT code, 3 runs (127 to 128 atoms): 544 to 650 s each on 32 vCPUs (AMD EPYC)."]}